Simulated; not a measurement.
{"formula": "Ca2MgAu2Ga3", "space_group": "Cm", "property": "Mössbauer parameters", "of": {"nucleus": "197Au"}, "method": {"name": "r²SCAN", "program": "dft", "known_error": "Those of linear gold(I) were 11 to 38% too small, and those of square-planar gold(III) up to 1.9 mm/s off, most of all where the measured one is near zero."}, "notes": ["Spin–orbit coupling is left out, which can move the gradients at and beside Au. In our tests it moved some heavy elements' by next to nothing, and Bi's in Bi₂Se₃ by over half.", "The line was fitted to shifts from −1.47 to +2.45 mm/s, so one outside that range may be further off."], "structure": {"cell": {"a": 10.337, "b": 4.435, "c": 7.155, "beta": 92.19}, "sites": [["Ca", "2a", 0, 0, 0], ["Ca", "2a", 0.1573, 0, 0.5242], ["Mg", "2a", 0.4345, 0, 0.3197], ["Au", "2a", 0.2877, 0, -0.0012], ["Au", "2a", 0.8682, 0, 0.5328], ["Ga", "2a", 0.4484, 0, 0.7114], ["Ga", "2a", 0.7026, 0, 0.8282], ["Ga", "2a", 0.7175, 0, 0.2117]], "relaxed_in": "r²SCAN", "starting_structure": "a calculated one from the Open Quantum Materials Database"}, "values": {"sites": {"Au1": {"isomer_shift_mm_per_s": null, "quadrupole_splitting_mm_per_s": -1.22, "Vzz_1e21_V_per_m2": -10.9, "asymmetry": 0.57, "Vzz_axis": "along b"}, "Au2": {"isomer_shift_mm_per_s": null, "quadrupole_splitting_mm_per_s": 1.37, "Vzz_1e21_V_per_m2": 12.4, "asymmetry": 0.52, "Vzz_axis": "at 84° to its shortest bond (to Ga)"}}}, "ground_state": {"method": "r²SCAN", "program": "dft", "energy_above_hull_meV_per_atom": 55, "magnetic_order": "none"}, "notes_on_the_results": {"notes": ["The parameters are for atoms at rest. Velocities are for the γ ray of 77.3 keV. The splitting has the sign of eQVzz, for the ground level's tabulated quadrupole moment Q of +547 mb (Stone, IAEA, INDC(NDS)-0833, 2021). A site's number counts its element's sites in the structure's order.", "At Au1 the isomer shift comes out as +4.39 mm/s.", "At Au2 the isomer shift comes out as +4.59 mm/s.", "By Löwdin's projections in the DFT code, Au1's d orbitals hold 9.58 electrons, and dxy + dx²−y² − (dxz + dyz)/2 − dz² is +0.03, with z along the axis of Vzz; Au2's d orbitals hold 9.61 electrons, and dxy + dx²−y² − (dxz + dyz)/2 − dz² is −0.01, with z along the axis of Vzz. These counts move charge from anions to cations, so they compare only between sites with like neighbours, and to about 0.03 electron. A positive imbalance makes Vzz more positive, but uneven p orbitals, which aren't counted, often outweigh it.", "The isomer shift is against a source in Pt, from the density at the nucleus by a straight line that is fitted to the measured shifts of 12 sites. It misses those by nearly a fifth of their range, so the shift isn't given as a value."]}, "run_times": {"this_property": ["r²SCAN single point with electric field gradients (8 atoms, 2,560 k-points): 60 s on 16 vCPUs (Intel Xeon).", "r²SCAN single point with electric field gradients on a coarser k-mesh as a check (8 atoms, 1,296 k-points): 2.9 min on 4 vCPUs (Intel Xeon).", "r²SCAN single point (8 atoms, 576 k-points): 16 s on 16 vCPUs (AMD EPYC).", "Together these used 32 vCPU-minutes."]}}